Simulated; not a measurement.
{"formula": "Mg2SeS", "space_group": "P3m1", "property": "point defect", "of": {"defect": "N on Se's site"}, "method": {"name": "r²SCAN supercell at one k-point, searched from several starting structures in PBEsol, corrected for its size, and set against HSE06's band edges", "program": "VASP 6.6.1, with our DFT code for the band edges and the permittivity, and pydefect 0.10.1 for the correction", "known_error": "Twenty-four acceptors' levels were 0.26 eV from measured ones on average, and mostly too deep; formation energies were 0.5 eV off for Schottky and Frenkel pairs, nearly all in halides, and a like calculation of neutral oxygen vacancies was 0.8 eV off."}, "notes": ["Charges from +1 to −1 were calculated, in a supercell of 48 atoms whose images lie 10.6 Å apart. There, at one mean-value k-point, away from Γ, VASP relaxed nine defect structures with PBEsol, and then, with r²SCAN, the best at each charge that the defect held. A relaxation stops, often at its first step in the second functional, once it is predicted to gain under 4 meV more in the first or 8 meV in the second, and that gain is counted. One that runs out of steps may have up to 50 meV left. The size correction (after Kumagai and Oba) uses a static permittivity of 6.4 to 7.0 by axis.", "Only the nearest neighbours are listed, so longer bonds may be left out.", "The remaining notes are on the crystal's structure and ground state.", "The gap in r²SCAN is typically 20 to 30% too narrow, by our tests."], "caution": "Some of these results are doubtful; see the notes after them.", "structure": {"cell": {"a": 4.123, "c": 6.64}, "sites": [["Mg", "1a", 0, 0, 0], ["Mg", "1b", "1/3", "2/3", 0.4769], ["Se", "1a", 0, 0, 0.6111], ["S", "1b", "1/3", "2/3", 0.1073]], "relaxed_in": "r²SCAN", "starting_structure": "a calculated one from the Open Quantum Materials Database"}, "values": {"stable_charges": null, "transition_levels": null, "formation_energy_with_fermi_level_at_valence_band_top_eV": null, "formation_energy_with_fermi_level_in_mid_gap_eV": null}, "ground_state": {"method": "r²SCAN", "program": "our DFT code", "energy_above_hull_meV_per_atom": 21, "magnetic_order": "none"}, "notes_on_the_results": {"notes": ["The band edges are HSE06's, by our DFT code, 3.9 eV apart. Aligned by the mean electrostatic potential, HSE06's valence-band top lies 0.37 eV below r²SCAN's, and its conduction-band bottom 0.04 eV below r²SCAN's, whose gap is 3.52 eV with the supercell's settings. Unless it is said below, a deep level stays put while those edges move, so its depth changes by that edge's shift.", "The defect's levels aren't settled, since at a charge of +1 the whole cell rearranged. Started from the same rearrangement, the perfect supercell gains nothing that matters in PBEsol, so the rearrangement is the defect's own, and reaches too far for this cell.", "The study goes on without counting those runs of the defect, so none of the numbers below is settled. That leaves no calculated state at a charge of +1, though one there may be stable. It may lie far lower, so any formation energy below may be far too high, and any charge beyond those that were calculated is a guess. As the Fermi level rises through the gap, the defect's charge goes from 0 to −1. (0/−1) lies 0.88 eV above the valence-band top and 2.98 eV below the conduction-band bottom. A missing state could only deepen the acceptor level.", "At a charge of −1, it has 4 Mg at 2.03 Å, where Se had 4 Mg at 2.54 to 2.58 Å. At a charge of 0, with one unpaired electron and 76% of the atoms' spin on one N, it has 4 Mg at 2.14 to 2.19 Å, where Se had 4 Mg at 2.54 to 2.58 Å.", "Formation energy, not settled: 1.42 eV with the Fermi level in mid-gap (2.47 eV at the valence-band top and −0.51 eV at the conduction-band bottom), under the conditions of growth that favour the defect most, with chemical potentials, counted from the elements at 0 K, of −1.03 eV for N and −2.10 eV for Se, in equilibrium with N₂ gas at 1000 K and 1 bar, solid MgSe from the Materials Project and solid Mg₃N₂ from the Materials Project. Where the energy is below zero, the defect would form until it had moved the Fermi level. These energies put the crystal 21 meV per atom above its competing phases of other formulas, which is within the functional's error, so it is taken as level with them, which narrows the chemical potentials' range or fixes them.", "At a charge of 0 the defect can capture an electron from the conduction-band bottom, which frees 2.98 eV. Its luminescence isn't settled, since its levels aren't, so these numbers are only for information. The atoms then move, by 2.1 amu^½ Å in mass-weighted distance, and give 0.69 eV to phonons, so the emission peaks at 2.29 eV. Of that relaxation, 0.18 eV is the correction for the cell's size, mostly for the ions' polarisation beyond it. The motion and its forces are only those within the cell. By the forces that set off that motion, the phonons' mean energy is 41 meV, and so the Huang–Rhys factor is 17. That makes the band 0.40 eV wide at half its height in the cold, and 0.49 eV at 300 K. The two states' parabolas cross 1.9 eV up, which is the classical barrier to capture without light. Any error in HSE06's gap passes into these energies.", "At a charge of +1 at least one starting structure didn't settle, or rearranged the whole cell, and is left out.", "These further numbers aren't settled. A state at a charge of +1 isn't counted, since the whole cell rearranged. If it is counted, then by r²SCAN's own states, at +1, 0 and −1, the uncounted state at a charge of +1 misses being stable by 0.04 eV."]}, "run_times": {"this_property": ["Our DFT code, r²SCAN single point (4 atoms, 144 k-points): 3 s on 4 vCPUs (AMD EPYC).", "Our DFT code, HSE06 single point with band energies (4 atoms, 75 k-points, bands at 1 k-point): 10 s on 16 vCPUs (AMD EPYC).", "Our DFT code, r²SCAN single point with band energies (4 atoms, 240 k-points, bands at 4 k-points): 6 s on 4 vCPUs (AMD EPYC).", "Our DFT code, r²SCAN DFPT Γ-point phonons, permittivity and Born charges with their ground state (4 atoms, 144 k-points, further k-points of its own for the field's response): 18 s on 4 vCPUs (AMD EPYC).", "pydefect, finite-size charge corrections, 12 runs: 2 to 3 s each on 4 vCPUs (AMD EPYC), summing to 28 s.", "Its runs, timed or not, include those on the perfect crystal, and any on an element, but not those behind its hull of competing phases."]}}